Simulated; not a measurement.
{"formula": "Ru2MnSi", "space_group": "Fm-3m", "property": "relaxed structure and ground state", "method": {"name": "SCAN", "program": "VASP 6.6.1", "in_general": "The crystal is relaxed with density functional theory in VASP, a plane-wave PAW code, using SCAN, a meta-GGA functional, with spin. DFT starts from a learned potential's guess (PET-MAD or PET-OMat) where that lies near the starting structure, and from the starting structure too where the guess goes far. A few collinear magnetic orders are tried wherever a moment survives, and the relaxation keeps the starting symmetry unless such an order lowers it. All this is at 0 K, for perfectly ordered crystals, without zero-point energy, spin–orbit coupling, a Hubbard U or long-range dispersion forces. VASP gives the energies, forces and stresses, and our own optimiser moves the atoms and the cell, with the stress corrected for the finite cutoff."}, "structure": {"cell": {"a": 5.854}, "sites": [["Ru", "8c", 0.25, 0.25, 0.25], ["Mn", "4a", 0, 0, 0], ["Si", "4b", 0.5, 0.5, 0.5]], "relaxed_in": "SCAN", "starting_structure": "a calculated one from the Materials Cloud three-dimensional crystals database, as copied in the data set Massive Atomic Diversity", "before_relaxation": {"space_group": "Fm-3m", "cell": {"a": 5.844}, "sites": [["Ru", "8c", 0.25, 0.25, 0.25], ["Mn", "4a", 0, 0, 0], ["Si", "4b", 0.5, 0.5, 0.5]]}}, "values": {"volume_Å3_per_atom": 12.54, "density_g_per_cm3": 9.44, "formation_energy_eV_per_atom": -0.597, "band_gap_eV": 0.0, "magnetic_order": "antiferromagnetic", "net_spin_moment_μB_per_formula_unit": 0.0, "largest_atomic_spin_moment_μB": 3.21}, "notes_on_the_results": {"notes": ["Relaxed Ru₂MnSi: space group Fm-3m, 4 atoms in the primitive cell, 12.54 Å³ per atom, 9.44 g/cm³", "Neighbours: Ru has 4 Si at 2.53 Å, 4 Mn at 2.53 Å and 6 Ru at 2.93 Å. Mn has 8 Ru at 2.53 Å and 6 Si at 2.93 Å. Si has 8 Ru at 2.53 Å and 6 Mn at 2.93 Å.", "Formation energy: −0.597 eV per atom, from hcp Ru (space group P6_3/mmc), antiferromagnetic δ-Mn (space group Im-3m, not its usual form) and Si (space group Fd-3m).", "Magnetism: antiferromagnetic, with no net moment. Spins are opposed in half of the Mn–Mn pairs at 4.14 Å and in all at 5.85 Å. The spins form alternating (111) layers, 3.4 Å apart. The moments within atomic spheres, whose radii are about 0.4 of each atom's shortest bond and so grow with it, are Ru ±0.07, Mn ±3.21 μB.", "This is the lowest state found from four collinear starts. On the structure relaxed from parallel spins, rougher runs with fewer k-points give the states these energies in meV per Mn, by the share of Mn–Mn pairs that are opposed: this order (half at 4.14 Å and all at 5.85 Å), −71; parallel, 0; 2/3 at 4.14 Å and none at 5.85 Å, +47; 2/3 at 4.14 Å and 1/3 at 5.85 Å, +60. With each relaxed and with the full k-points, this state lies 72 meV per Mn below parallel spins.", "Band gap (SCAN): none, so it is a metal. The density of states at the Fermi level, averaged over about 0.1 eV, is 0.50 per eV per atom."]}, "run_times": {"this_calculation": ["VASP, SCAN single point, 6 runs (spin-polarised, light settings): from 81 s (4 atoms, 5×5×5 k-mesh) to 36 min (16 atoms, 128 k-points) on 4 vCPUs (AMD EPYC), summing to 76 min.", "VASP, SCAN single point (8 atoms, 500 k-points, spin-polarised): 7.0 min on 16 vCPUs (Intel Xeon).", "The learned potential PET-OMat, finite-difference Hessian to precondition DFT's relaxation, 4 runs: from 9 s to 14 s (both of those: 4 atoms) on 4 vCPUs (AMD EPYC), summing to 46 s.", "VASP, SCAN relaxation, 4 runs (spin-polarised): from 3.1 min (4 atoms, 7×7×7 k-mesh, 3 steps) to 11 min (8 atoms, 500 k-points, 3 steps) on 16 vCPUs, summing to 30 min.", "VASP, SCAN single point with band energies (8 atoms, 500 k-points, bands at 150 k-points, spin-polarised): 11 min on 16 vCPUs (Intel Xeon).", "Together these used 18 vCPU-hours."]}}